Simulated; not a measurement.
{"formula": "Zr3PdPt2In2Al", "space_group": "Amm2", "property": "electric field gradients and quadrupole couplings", "method": {"name": "r²SCAN", "program": "our DFT code", "known_error": "These runs use's own PAW data, which differ from the ground state's."}, "notes": ["The gradients are for atoms at rest. Vzz is the tensor's principal value of largest size. A coupling is the size of eQVzz/h, for the isotope's tabulated quadrupole moment Q (Stone, IAEA, INDC(NDS)-0833, 2021). A site's number counts its element's sites in the structure's order.", "Spin–orbit coupling is left out, which can move the gradients at and beside Pt and In. In our tests it moved some heavy elements' by next to nothing, and Bi's in Bi₂Se₃ by over half.", "We haven't compared a gradient at Pt with measurement, so the known error doesn't cover it."], "caution": "Some of these results are doubtful; see the notes after them.", "values": {"sites": {"Zr1": {"Vzz_1e21_V_per_m2": 7.1, "asymmetry": 0.28, "isotope": "91Zr", "quadrupole_coupling_size_MHz": 30.2, "highest_NQR_line_MHz": 8.93}, "Zr2": {"Vzz_1e21_V_per_m2": 3.91, "asymmetry": 0.86, "isotope": "91Zr", "quadrupole_coupling_size_MHz": 16.6, "highest_NQR_line_MHz": 4.51}, "Pd": {"Vzz_1e21_V_per_m2": 6.56, "asymmetry": 0.16, "isotope": "105Pd", "quadrupole_coupling_size_MHz": 105, "highest_NQR_line_MHz": 31.2}, "Pt": {"Vzz_1e21_V_per_m2": 23.5, "asymmetry": 0.46, "Vzz_axis": "along a"}, "In": {"Vzz_1e21_V_per_m2": 5.11, "asymmetry": 0.98, "isotope": "115In", "quadrupole_coupling_size_MHz": 95.3, "highest_NQR_line_MHz": 14.6}, "Al": {"Vzz_1e21_V_per_m2": 0.47, "asymmetry": 0.48, "isotope": "27Al", "quadrupole_coupling_size_MHz": 1.66, "highest_NQR_line_MHz": 0.478}}}, "structure": {"cell": {"a": 3.636, "b": 12.841, "c": 7.293}, "sites": [["Zr", "2a", 0, 0, 0], ["Zr", "4d", 0, 0.1982, 0.3807], ["Pd", "2a", 0, 0, 0.5659], ["Pt", "4e", 0.5, 0.1611, 0.0997], ["In", "4e", 0.5, 0.1307, 0.7192], ["Al", "2b", 0.5, 0, 0.3267]], "relaxed_in": "r²SCAN", "starting_structure": "a calculated one from the Open Quantum Materials Database"}, "ground_state": {"method": "r²SCAN", "program": "our DFT code", "energy_above_hull_meV_per_atom": 0, "magnetic_order": "none"}, "notes_on_the_results": {"notes": ["By Löwdin's projections in our DFT code, Pt's d orbitals hold 8.90 electrons, and dxy + dx²−y² − (dxz + dyz)/2 − dz² is −0.03, with z along the axis of Vzz. These counts move charge from anions to cations, so they compare only between sites with like neighbours, and to about 0.03 electron. A positive imbalance makes Vzz more positive, but uneven p orbitals, which aren't counted, often outweigh it.", "The gradient at Pd and Pt is what is left of large parts that cancel. In our repeats of gradients over 0.3 × 10²¹ V/m² that passed our other checks, our DFT code's and VASP's sizes differed by over a quarter at 3 of 36 sites of Pd.", "At Zr1, Zr2, Pd, In and Al, a coarser mesh of k-points may change the gradient by up to a quarter, or by 0.04 × 10²¹ V/m² where it is small.", "Where the asymmetry is near 1, Vzz's sign and axis say little."]}, "run_times": {"this_property": ["Our DFT code, r²SCAN single point with electric field gradients (9 atoms, 2,304 k-points): 3.2 min on 4 vCPUs (Intel Xeon).", "Our DFT code, r²SCAN single point with electric field gradients on a coarser k-mesh as a check (9 atoms, 1,120 k-points): 74 s on 4 vCPUs (Intel Xeon).", "Our DFT code, r²SCAN single point (9 atoms, 540 k-points): 49 s on 4 vCPUs (AMD EPYC).", "Together these used 21 vCPU-minutes."]}}